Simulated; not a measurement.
{"material": "amorphous Zr₃₆Hf₂₆La₂₆Mg₁₂ oxide", "nominal_atomic_percent": {"Hf": 9.45, "La": 9.45, "Mg": 4.36, "O": 63.64, "Zr": 13.09}, "how_its_cells_were_made": "The learned potential PET-MAD-S 1.6 cooled 6 melts of about 100 atoms (starting temperature 4100 to 4500 K) at 90 to 300 K/ps, with its pressure corrected to DFT's, to 45% of their starting temperature, and then to 300 K in a few ps. VASP, in r²SCAN+rVV10 without spin, then relaxed each glass's atoms and volume at 0 K. Springs kept the hot anions from pairing. So fast a quench leaves more disorder than a real glass has, and the composition may really crystallise or unmix.", "cell": "Number 5 of 6. One cell's values scatter about the glass's.", "atoms_in_the_cell": {"Hf": 9, "La": 10, "Mg": 5, "O": 64, "Zr": 13}, "structure": {"method": "A learned potential's quench, last relaxed in r²SCAN+rVV10 by our DFT code.", "cubic_cell_side_angstrom": 11.078, "positions_angstrom": {"Hf": [[10.67, 3.84, 10.16], [4.12, 9.75, 4.75], [0.91, 0.94, 1.55], [8.81, 10.52, 1.4], [4.94, 1.15, 1.66], [2.69, 6.42, 6.0], [10.88, 5.4, 4.58], [6.05, 8.91, 2.23], [5.41, 9.35, 10.05]], "La": [[2.66, 3.07, 4.23], [7.25, 1.53, 10.13], [2.54, 9.07, 0.65], [10.88, 7.15, 8.11], [2.94, 6.33, 9.67], [0.04, 0.34, 8.84], [7.64, 5.9, 10.06], [8.66, 8.67, 5.25], [5.23, 3.98, 8.08], [6.2, 3.27, 4.59]], "Mg": [[8.28, 2.82, 1.72], [9.62, 2.52, 7.06], [6.97, 0.09, 4.18], [2.77, 9.4, 7.8], [1.49, 5.38, 1.71]], "O": [[7.85, 9.84, 2.99], [9.87, 1.17, 1.94], [1.45, 11.04, 10.83], [1.85, 1.91, 6.49], [7.17, 5.62, 4.81], [8.72, 1.25, 8.23], [3.15, 0.59, 4.85], [3.21, 5.19, 0.9], [1.03, 10.29, 7.13], [6.53, 7.02, 2.64], [4.86, 8.41, 0.65], [0.01, 5.29, 0.42], [6.86, 4.36, 1.85], [9.85, 6.86, 3.49], [1.37, 4.71, 5.93], [2.0, 7.52, 7.55], [9.33, 4.07, 3.04], [8.79, 3.28, 10.83], [0.96, 5.05, 9.0], [0.99, 4.45, 3.3], [4.52, 11.08, 11.01], [4.73, 2.87, 2.74], [10.34, 1.25, 5.72], [5.78, 1.05, 5.5], [7.03, 1.23, 1.31], [2.11, 9.39, 4.7], [2.86, 0.38, 8.64], [10.17, 9.08, 1.56], [4.02, 5.4, 4.56], [3.33, 5.26, 7.6], [0.8, 1.59, 3.59], [5.47, 1.64, 8.2], [9.84, 3.85, 5.56], [1.03, 7.78, 10.31], [5.38, 5.14, 10.27], [1.39, 10.22, 2.32], [4.14, 7.77, 5.78], [6.76, 7.99, 9.43], [4.26, 10.2, 6.73], [4.92, 2.54, 11.07], [1.21, 7.36, 1.88], [3.68, 8.66, 9.41], [9.44, 7.63, 9.94], [9.67, 6.5, 6.15], [0.01, 2.7, 8.39], [9.31, 4.94, 8.54], [6.75, 10.55, 8.82], [7.96, 10.7, 5.81], [6.77, 5.72, 7.72], [9.26, 10.79, 10.43], [5.2, 10.74, 3.0], [1.12, 6.97, 4.79], [9.41, 9.1, 7.71], [7.49, 3.1, 6.72], [6.2, 8.85, 4.66], [3.08, 3.03, 9.01], [8.69, 6.48, 0.99], [4.24, 3.09, 6.09], [10.58, 9.81, 4.53], [2.87, 1.49, 1.46], [7.13, 9.66, 0.47], [4.24, 8.26, 3.18], [0.76, 2.41, 11.01], [7.95, 1.84, 3.81]], "Zr": [[8.3, 5.08, 6.71], [3.85, 1.13, 6.83], [5.36, 6.91, 4.41], [3.03, 1.44, 10.29], [1.72, 3.66, 7.65], [8.37, 9.27, 9.34], [8.19, 5.77, 2.74], [10.57, 7.31, 0.6], [9.91, 2.24, 4.04], [7.08, 0.76, 7.1], [1.03, 0.09, 5.34], [0.68, 8.58, 3.49], [4.96, 4.3, 0.97]]}}, "density": {"method": "The volume that VASP's r²SCAN+rVV10 gave after the learned potential's quench.", "known_error": "It was 4% from the measured density (root mean square) in 45 oxide glasses and dense films.", "g_per_cm3": 6.51}, "thermal_conductivity": {"method": "Calculated by the harmonic theory of Allen and Feldman, in r²SCAN+rVV10 without spin, by our plane-wave PAW DFT code. That relaxed the cell's atoms again at its volume, to 0.003 eV/Å, and found its force constants by perturbation theory, at 500 eV and Γ. They were interpolated to 4×4×4 wavevectors, with the long-ranged forces of the Born charges. A mode's diffusivity sums its couplings to the others by the heat flux, and we gave that sum's delta function a Gaussian's standard deviation of 1 meV, which is four spacings of the lower half of the modes. The modes have Bose–Einstein statistics, and the structure is frozen at every temperature. Anharmonicity, the long free paths of sound waves, any electrons' heat and a film's interfaces are left out.", "known_error": "It usually reads low, and it failed its check on films. For about 55 bulk oxide glasses at room temperature, it gave a median 0.8 of the measured value, and 0.65 to 1.1 for eight in ten. About a quarter of those were measured as diffusivities, which we multiplied by our own heat capacities. For 19 oxide and nitride films the median was 0.8 too, but that range was 0.5 to 1.6, and it predicted the changes between one laboratory's films no better than assuming none. In–Zn and In–Ga–Zn oxides read 0.45 to 0.75, and no oxide of Hf or Zr could be checked. Other temperatures are nearly unchecked, and the cold values can be much lower still, as Si₃N₄'s was at 100 K.", "at_300_k_w_per_m_k": 0.835, "along_x_y_and_z_at_300_k_w_per_m_k": [0.882, 0.801, 0.82], "by_temperature_w_per_m_k": {"100 K": 0.417, "150 K": 0.579, "200 K": 0.697, "250 K": 0.778, "300 K": 0.835, "400 K": 0.903, "500 K": 0.94, "600 K": 0.962}}, "dielectric_response": {"method": "Perturbation theory in r²SCAN+rVV10 by our DFT code, on a shifted 2×2×2 mesh, with the ions' part from the harmonic modes at Γ. One soft mode can dominate that part in a cell.", "known_error": "These weren't themselves checked against measurements. In 356 oxide cells both constants were a median 2% above those of a method in VASP, whose static constant erred by about 25% against measured oxides. That one was 1.6 to 1.8 times too high for five of nine films with much La or Zr, and only 0.4 to 0.6 of the four highest measured constants, those of Nb₂O₅, SrTa₂O₆, LaLuO₃ and a bismuth borate.", "electronic_dielectric_constant": 4.29, "static_dielectric_constant": 21.9, "mean_born_charges_e": {"Hf": 4.95, "La": 4.22, "Mg": 2.15, "O": -2.52, "Zr": 4.9}}, "notes_on_the_results": {"remarks": ["1 of the 6 melts showed Bragg peaks at first, and ended amorphous only when cooled again, faster."]}, "run_times": ["r²SCAN+rVV10 relaxation, perturbation theory with a field and Allen–Feldman sums in our DFT code (101 atoms): 681 s on 16 vCPUs (AMD EPYC)."]}